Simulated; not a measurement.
{"formula": "CuAu4Zn5", "space_group": "P4/mmm", "property": "Mössbauer parameters", "of": {"nucleus": "197Au"}, "method": {"name": "r²SCAN", "program": "dft", "known_error": "Those of linear gold(I) were 11 to 38% too small, and those of square-planar gold(III) up to 1.9 mm/s off, most of all where the measured one is near zero."}, "notes": ["Spin–orbit coupling is left out, which can move the gradients at and beside Au. In our tests it moved some heavy elements' by next to nothing, and Bi's in Bi₂Se₃ by over half."], "caution": "Some of these results are doubtful; see the notes after them.", "values": {"sites": {"Au1": {"isomer_shift_mm_per_s": null, "quadrupole_splitting_mm_per_s": -0.39, "Vzz_1e21_V_per_m2": -3.65, "asymmetry": 0, "Vzz_axis": "along c (towards a neighbouring Cu)"}, "Au2": {"isomer_shift_mm_per_s": null, "quadrupole_splitting_mm_per_s": 0.06}}}, "structure": {"cell": {"a": 3.138, "c": 15.232}, "sites": [["Cu", "1a", 0, 0, 0], ["Au", "2g", 0, 0, 0.1881], ["Au", "2g", 0, 0, 0.3961], ["Zn", "1d", 0.5, 0.5, 0.5], ["Zn", "2h", 0.5, 0.5, 0.0861], ["Zn", "2h", 0.5, 0.5, 0.2927]], "relaxed_in": "r²SCAN", "starting_structure": "a calculated one from the Alexandria database"}, "ground_state": {"method": "r²SCAN", "program": "dft", "energy_above_hull_meV_per_atom": 15, "magnetic_order": "none"}, "notes_on_the_results": {"notes": ["The parameters are for atoms at rest. Velocities are for the γ ray of 77.3 keV. The splitting has the sign of eQVzz, for the ground level's tabulated quadrupole moment Q of +547 mb (Stone, IAEA, INDC(NDS)-0833, 2021). A site's number counts its element's sites in the structure's order.", "At Au1 the isomer shift comes out as +1.99 mm/s.", "At Au1, a coarser mesh of k-points changes the quadrupole splitting by 0.04 mm/s.", "At Au2 the isomer shift comes out as +2.02 mm/s.", "At Au2, a coarser mesh of k-points changes the quadrupole splitting by 0.03 mm/s.", "So its gradient, in 10²¹ V/m², isn't given as a value: Vzz = +0.52 along c and η = 0.", "By Löwdin's projections in the DFT code, Au1's d orbitals hold 9.79 electrons, and dxy + dx²−y² − (dxz + dyz)/2 − dz² is +0.01, with z along the axis of Vzz; Au2's d orbitals hold 9.79 electrons, and dxy + dx²−y² − (dxz + dyz)/2 − dz² is 0.00, with z along the axis of Vzz. These counts move charge from anions to cations, so they compare only between sites with like neighbours, and to about 0.03 electron. A positive imbalance makes Vzz more positive, but uneven p orbitals, which aren't counted, often outweigh it.", "The isomer shift is against a source in Pt, from the density at the nucleus by a straight line that is fitted to the measured shifts of 12 sites. It misses those by nearly a fifth of their range, so the shift isn't given as a value."]}, "run_times": {"this_property": ["r²SCAN single point with electric field gradients (10 atoms, 2,646 k-points): 46 s on 4 vCPUs (Intel Xeon).", "r²SCAN single point with electric field gradients on a coarser k-mesh as a check (10 atoms, 1,176 k-points): 49 s on 4 vCPUs (Intel Xeon).", "r²SCAN single point (10 atoms, 576 k-points): 31 s on 4 vCPUs (AMD EPYC).", "Together these used 8.4 vCPU-minutes."]}}